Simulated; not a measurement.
{"formula": "Zn2V2O7", "space_group": "C2/c", "property": "point defect", "of": {"defect": "V on Zn's site"}, "method": {"name": "HSE06 supercell at one k-point, with the atoms held where r²SCAN left them after a search in PBEsol, and corrected for its size", "program": "VASP 6.6.1, with our DFT code for the band gap and the permittivities, and pydefect 0.10.1 for the correction", "known_error": "This sort of defect wasn't checked systematically, but donors' levels deeper than 0.1 eV were 0.3 eV from measured ones on average, and anion vacancies' 0.5 eV."}, "notes": ["Charges from +3 to −1 were calculated, in a supercell of 88 atoms whose images lie 10.1 Å apart. There, at one mean-value k-point, away from Γ, VASP relaxed 23 defect structures with PBEsol, and then, with r²SCAN, the best at each charge that the defect held. A relaxation stops, often at its first step in the second functional, once it is predicted to gain under 4 meV more in the first or 8 meV in the second, and that gain is counted. One that runs out of steps may have up to 50 meV left. The size correction (after Kumagai and Oba) uses a static permittivity of 8.7 to 10.6 by axis.", "Where V has a partly filled d or f shell, its levels are less sure, since its structures and spins are r²SCAN's, and a hybrid too can misplace such a shell.", "Only the nearest neighbours are listed, so longer bonds may be left out.", "In such a compound of V, HSE06's gap may be too wide as well as too narrow, and the levels' depths err with it.", "The remaining notes are on the crystal's structure and ground state.", "In our tests on thirteen oxides of pentavalent V, the gap in r²SCAN was from 13% narrower than the measured one to 30% wider, and more often wider."], "caution": "Some of these results are doubtful; see the notes after them.", "values": {"host_band_gap_eV": 4.04, "stable_charges": [3, 2, 1, 0], "transition_levels": [{"charges": "+3/+2", "above_valence_band_eV": 0.48, "below_conduction_band_eV": 3.56}, {"charges": "+2/+1", "above_valence_band_eV": 1.86, "below_conduction_band_eV": 2.18}, {"charges": "+1/0", "above_valence_band_eV": 3.25, "below_conduction_band_eV": 0.79}]}, "structure": {"cell": {"a": 7.47, "b": 8.262, "c": 10.1, "beta": 111.62}, "sites": [["Zn", "8f", 0.1773, 0.0744, 0.4791], ["V", "8f", 0.2436, 0.255, 0.7936], ["O", "4e", 0, 0.6879, 0.25], ["O", "8f", 0.1108, 0.096, 0.105], ["O", "8f", 0.2156, 0.2703, 0.3618], ["O", "8f", 0.2169, 0.4163, 0.1143]], "relaxed_in": "r²SCAN", "starting_structure": "a calculated one from the Materials Project"}, "ground_state": {"method": "r²SCAN", "program": "our DFT code", "energy_above_hull_meV_per_atom": 0, "magnetic_order": "none"}, "notes_on_the_results": {"notes": ["VASP then ran HSE06 on four of the defect's structures and on the perfect cell, with the atoms held. Those are the states that were stable in r²SCAN or might become so, and the hybrid hasn't tested any other charge. The valence-band top is the perfect cell's highest level, moved by r²SCAN's step from its k-point to the true top, and the gap of 4.0 eV is HSE06's by our DFT code.", "As the Fermi level rises through the gap, the defect's charge goes from +3 to +2, then +1, then 0. (+3/+2) lies 0.48 eV above the valence-band top and 3.56 eV below the conduction-band bottom. (+2/+1) lies 1.86 eV above the valence-band top and 2.18 eV below the conduction-band bottom. (+1/0) lies 3.25 eV above the valence-band top and 0.79 eV below the conduction-band bottom. No negative state was found to be stable in the gap.", "Counting from the valence-band top, the study from r²SCAN's energies, in the same gap, has (+3/+2) at 1.00 eV; (+2/+1) at 2.05 eV; (+1/0) at 3.12 eV.", "At a charge of +3, it has 5 O at 1.75 to 1.93 Å, where Zn had 5 O at 1.94 to 2.09 Å. At a charge of +2, with one unpaired electron and 86% of the atoms' spin on one V, it has 5 O at 1.78 to 2.01 Å, where Zn had 5 O at 1.94 to 2.09 Å. At a charge of +1, with two unpaired electrons and 83% of the atoms' spin on one V, it has 5 O at 1.85 to 2.02 Å, where Zn had 5 O at 1.94 to 2.09 Å. At a charge of 0, with three unpaired electrons and 80% of the atoms' spin on two V, it has 5 O at 1.84 to 2.03 Å, where Zn had 5 O at 1.94 to 2.09 Å.", "At a charge of 0, HSE06 leaves a force of 2.1 eV/Å, net of any in the perfect cell, on an atom, so that state might gain up to some tenths of an eV by relaxing."]}, "run_times": {"this_property": ["Our DFT code, r²SCAN single point (22 atoms, 30 k-points): 11 s on 4 vCPUs (AMD EPYC).", "Our DFT code, HSE06 single point with band energies (22 atoms, 30 k-points, bands at 2 k-points): 1.9 min on 16 vCPUs (AMD EPYC).", "Our DFT code, r²SCAN single point with band energies (22 atoms, 75 k-points, bands at 4 k-points): 13 s on 4 vCPUs (AMD EPYC).", "Our DFT code, r²SCAN DFPT Γ-point phonons, permittivity and Born charges with their ground state (22 atoms, 48 k-points, further k-points of its own for the field's response): 45 s on 16 vCPUs (AMD EPYC).", "pydefect, finite-size charge corrections, 26 runs: 2 to 3 s each on 4 vCPUs, summing to 58 s.", "Its runs, timed or not, include those on the perfect crystal, and the semilocal search for the defect's structures."]}}